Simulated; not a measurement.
{"formula": "ZnAlON", "space_group": "Pmc2_1", "property": "point defect", "of": {"defect": "C on N's site"}, "method": {"name": "r²SCAN supercell at one k-point, searched from several starting structures in PBEsol, corrected for its size, and set against HSE06's band edges", "program": "VASP 6.6.1, with our DFT code for the band edges and the permittivity, and pydefect 0.10.1 for the correction", "known_error": "Twenty-four acceptors' levels were 0.26 eV from measured ones on average, and mostly too deep; formation energies were 0.5 eV off for Schottky and Frenkel pairs, nearly all in halides, and a like calculation of neutral oxygen vacancies was 0.8 eV off."}, "notes": ["Charges from +1 to −1 were calculated, in a supercell of 64 atoms whose images lie 9.8 Å apart. There, at one mean-value k-point, away from Γ, VASP relaxed nine defect structures with PBEsol, and then, with r²SCAN, the best at each charge that the defect held. A relaxation stops, often at its first step in the second functional, once it is predicted to gain under 4 meV more in the first or 8 meV in the second, and that gain is counted. One that runs out of steps may have up to 50 meV left. The size correction (after Kumagai and Oba) uses a static permittivity of 8.4 to 10.0 by axis.", "Each charge's spin was chosen at a k-point that splits degenerate levels, and in PBEsol unless another came close there, so a higher one may be the true one. Only the nearest neighbours are listed, so longer bonds may be left out. HSE06 often makes so wide a gap too narrow, by a few tenths of an eV or, in the widest, by over 2 eV, so levels may lie further from one edge or both than is given, and one just inside the true gap may be missed. The edges' error also passes into the formation energies of charged states, and of those with a shallow or localised carrier.", "The remaining notes are on the crystal's structure and ground state.", "The gap of an oxide of Zn, Cd, In or tetravalent Sn in r²SCAN is often half the real one."], "structure": {"cell": {"a": 3.146, "b": 5.514, "c": 5.084}, "sites": [["Zn", "2a", 0, 0.1504, 0], ["Al", "2b", 0.5, 0.3352, 0.4872], ["O", "2b", 0.5, 0.3609, 0.8456], ["N", "2a", 0, 0.1899, 0.3849]], "relaxed_in": "r²SCAN", "starting_structure": "a calculated one from the Open Quantum Materials Database"}, "values": {"host_band_gap_eV": 3.44, "stable_charges": [1, 0, -1], "transition_levels": [{"charges": "+1/0", "above_valence_band_eV": 0.87, "below_conduction_band_eV": 2.57}, {"charges": "0/-1", "above_valence_band_eV": 1.85, "below_conduction_band_eV": 1.6}], "formation_energy_with_fermi_level_at_valence_band_top_eV": {"+1": 3.59, "0": 4.46, "-1": 6.3}, "formation_energy_with_fermi_level_in_mid_gap_eV": 4.46, "growth_for_these_energies": {"chemical_potentials_from_elements_at_0_K_eV": {"C": -0.28, "N": -0.16}, "in_equilibrium_with": ["elemental Zn", "solid AlN from the Materials Project", "solid ZnAl₂O₄ from the Materials Project", "solid ZnCN₂ from the Materials Project"]}, "unpaired_electrons": {"+1": 2, "0": 1, "-1": 0}, "capture_of_a_carrier": {"charge_before": -1, "captures": "hole", "zero_phonon_line_eV": 1.85, "relaxation_energy_eV": 0.62, "mean_phonon_energy_meV": 62, "huang_rhys_factor": 10.0, "classical_barrier_to_nonradiative_capture_eV": 0.6, "emission_peak_if_radiative_eV": 1.22, "emission_width_at_300_K_eV": 0.51}}, "ground_state": {"method": "r²SCAN", "program": "our DFT code", "energy_above_hull_meV_per_atom": 0, "magnetic_order": "none"}, "notes_on_the_results": {"notes": ["Aligned by the mean electrostatic potential, HSE06's valence-band top lies 0.74 eV below r²SCAN's, and its conduction-band bottom 0.20 eV above r²SCAN's, whose gap is 2.50 eV with the supercell's settings. Unless it is said below, a deep level stays put while those edges move, so its depth changes by that edge's shift.", "At a charge of −1, it has 2 Al at 1.87 Å and 2 Zn at 1.93 Å, where N had 2 Al at 1.84 Å and 2 Zn at 1.97 Å. At a charge of 0, with one unpaired electron and 43% of the atoms' spin on one C, it has 2 Al at 1.91 Å and 2 Zn at 1.96 to 2.04 Å, where N had 2 Al at 1.84 Å and 2 Zn at 1.97 Å. At a charge of +1, with two unpaired electrons and 45% of the atoms' spin on one C, it has 2 Al at 1.97 Å and 2 Zn at 2.07 Å, where N had 2 Al at 1.84 Å and 2 Zn at 1.97 Å.", "By these energies the crystal can't form from N₂ and O₂ at 1000 K and 1 bar (−1.03 eV for N and −1.10 eV for O), so the growth that needs the least of those gases is taken, whether or not it is the best.", "At a charge of −1 the defect can capture a hole from the valence-band top, which frees 1.85 eV. The atoms then move, by 1.4 amu^½ Å in mass-weighted distance, and give 0.62 eV to phonons, so the emission peaks at 1.22 eV. Of that relaxation, 0.26 eV is the correction for the cell's size, mostly for the ions' polarisation beyond it. The motion and its forces are only those within the cell. By the forces that set off that motion, the phonons' mean energy is 62 meV, and so the Huang–Rhys factor is 10. That makes the band 0.46 eV wide at half its height in the cold, and 0.51 eV at 300 K. The two states' parabolas cross 0.60 eV up, which is the classical barrier to capture without light. Any error in HSE06's gap passes into these energies. Stiff modes rule the phonons' mean energy, so the Huang–Rhys factor is a lower bound. In our tests in GaN, this method's emission peaks were 0.15 to 0.9 eV too low."]}, "run_times": {"this_property": ["Our DFT code, r²SCAN single point (8 atoms, 108 k-points): 6 s on 4 vCPUs (AMD EPYC).", "Our DFT code, HSE06 single point with band energies (8 atoms, 108 k-points, bands at 4 k-points): 34 s on 16 vCPUs (AMD EPYC).", "Our DFT code, r²SCAN single point with band energies (8 atoms, 250 k-points, bands at 4 k-points): 9 s on 4 vCPUs (AMD EPYC).", "Our DFT code, r²SCAN DFPT Γ-point phonons, permittivity and Born charges with their ground state (8 atoms, 168 k-points, further k-points of its own for the field's response): 18 s on 16 vCPUs (AMD EPYC).", "pydefect, finite-size charge corrections, 15 runs: 2 to 3 s each on 4 vCPUs (AMD EPYC), summing to 35 s.", "Its runs, timed or not, include those on the perfect crystal, and any on an element, but not those behind its hull of competing phases."]}}